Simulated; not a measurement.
{"formula": "AgSnO(PO4)", "space_group": "C2/c", "property": "point defect", "of": {"defect": "interstitial O"}, "method": {"name": "r²SCAN supercell at one k-point, searched from several starting structures in PBEsol, corrected for its size, and set against HSE06's band edges", "program": "VASP 6.6.1, with our DFT code for the band edges and the permittivity, our DFT code for the search for higher spins, and pydefect 0.10.1 for the correction"}, "notes": ["Charges from 0 to −2 were calculated, in a supercell of 80 atoms whose images lie 10.3 Å apart. There, at one mean-value k-point, away from Γ, VASP relaxed nine defect structures with PBEsol, and then, with r²SCAN, the best at each charge that the defect held. A relaxation stops, often at its first step in the second functional, once it is predicted to gain under 4 meV more in the first or 8 meV in the second, and that gain is counted. One that runs out of steps may have up to 50 meV left. The size correction (after Kumagai and Oba) uses a static permittivity of 8.1 to 11.5 by axis.", "The remaining notes are on the crystal's structure and ground state.", "r²SCAN puts Cu's and Ag's filled d levels too high, so such a compound's gap is typically 0.8 to 1.5 eV too narrow, and can close."], "caution": "Some of these results are doubtful; see the notes after them.", "values": {"host_band_gap_eV": 3.19, "stable_charges": null, "transition_levels": [{"charges": "0/-1", "above_valence_band_eV": null, "below_conduction_band_eV": null}, {"charges": "-1/-2", "above_valence_band_eV": 2.15, "below_conduction_band_eV": 1.04}], "formation_energy_with_fermi_level_at_valence_band_top_eV": {"0": null, "-1": 4.81, "-2": 6.96}, "formation_energy_with_fermi_level_in_mid_gap_eV": 3.21, "growth_for_these_energies": {"chemical_potentials_from_elements_at_0_K_eV": {"O": -0.89}, "in_equilibrium_with": ["the phases into which the crystal would decompose, in its place", "elemental Ag", "solid SnO₂ from the Materials Project", "solid Ag₃PO₄ (structure by analogy)", "solid AgSn₂(PO₄)₃ (structure by analogy)"]}, "unpaired_electrons": {"0": null, "-1": 1, "-2": 0}, "capture_of_a_carrier": {"charge_before": -2, "captures": "hole", "zero_phonon_line_eV": 2.16, "relaxation_energy_eV": null, "mean_phonon_energy_meV": null, "huang_rhys_factor": null, "classical_barrier_to_nonradiative_capture_eV": null, "emission_peak_if_radiative_eV": null, "emission_width_at_300_K_eV": null}}, "structure": {"cell": {"a": 6.944, "b": 8.795, "c": 7.253, "beta": 116.1}, "sites": [["Ag", "4e", 0, 0.3363, 0.25], ["Sn", "4a", 0, 0, 0], ["P", "4e", 0, 0.6818, 0.25], ["O", "4e", 0, 0.0827, 0.25], ["O", "8f", 0.0905, 0.2173, 0.6317], ["O", "8f", 0.1779, 0.4233, 0.9006]], "relaxed_in": "r²SCAN", "starting_structure": "a calculated one from the Alexandria database"}, "ground_state": {"method": "r²SCAN", "program": "our DFT code", "energy_above_hull_meV_per_atom": 30, "magnetic_order": "none"}, "notes_on_the_results": {"notes": ["Aligned by the mean electrostatic potential, HSE06's valence-band top lies 0.94 eV below r²SCAN's, and its conduction-band bottom 0.35 eV above r²SCAN's, whose gap is 1.91 eV with the supercell's settings. These values leave out spin–orbit coupling, which narrows the ground state's gap by 0.06 eV. Unless it is said below, a deep level stays put while those edges move, so its depth changes by that edge's shift.", "At a charge of −2, it has 1 P at 1.74 Å, 1 Sn at 2.03 Å and 1 Ag at 2.21 Å, and one O atom has moved 0.9 Å away from it. At a charge of −1, with one unpaired electron and 70% of the atoms' spin on two O, it has 1 P at 1.76 Å, 1 Sn at 2.05 Å, 1 O at 2.09 Å and 1 Ag at 2.20 Å, and one O atom has moved 1.2 Å away from it. At a charge of 0, it has 1 P at 1.70 Å and 2 Ag at 2.04 to 2.08 Å, and one O atom has moved 1.0 Å away from it.", "By these energies the crystal can't form from O₂ at 1000 K and 1 bar (−1.10 eV for O), so, of the growths that its competing phases allow, the one that needs the least of that gas is taken, whether or not it is the best. These energies put the crystal 30 meV per atom above its competing phases of other formulas, so it is taken as level with them, which narrows the chemical potentials' range or fixes them. From its element at 0 K, whatever else that would form, it costs 0.88 eV less.", "Where a closed shell's last filled and first empty orbitals lay close in energy and were at least partly localised, our DFT code relaxed it in r²SCAN both without spin and as a triplet. For the charge of 0, where they lay 0.31 eV apart, the triplet was then relaxed in VASP too, and there it lies 0.02 eV higher than the closed shell. So the spin at 0 is unsure in r²SCAN. No state with opposed spins and no net moment was sought.", "At a charge of −2 the defect can capture a hole from the valence-band top, which frees 2.16 eV. The energy that the atoms then give to phonons is uncertain, since before they move the captured carrier may lie partly in a band, so it isn't given, and nor is what follows from it. Any error in HSE06's gap passes into these energies. The hole is taken from its band's edge, though by this method it first traps itself in this crystal, by 0.87 eV, which would lower the zero-phonon line by as much.", "No run was made at a positive charge, since the search stops where PBEsol shows no level of the defect's own for more holes, so such a state isn't ruled out.", "This method gives each carrier all of its band edge's move from r²SCAN to HSE06, or none of it, though a carrier may really take a part. Carriers that several atoms near the defect share are given none, which may leave the calculated state too low at a charge of 0. So the energy at a charge of 0 turns on that, and isn't settled. That leaves the list of stable charges and the level (0/−1) unsettled.", "These numbers aren't settled, and are only for information. The charges that came out stable are 0, −1 and −2. With the Fermi level at the valence-band top, the formation energy came out at 3.87 eV at a charge of 0. Counted from the valence-band top, the runs put the level (0/−1) at 0.94 eV.", "Each charge's spin was chosen at a k-point that splits degenerate levels, and in PBEsol unless another came close there or a triplet was run as above, so a higher one may be the true one. Only its likeliest places were calculated, so a lower one may have been missed. Only the nearest neighbours are listed, so longer bonds may be left out. HSE06 often makes so wide a gap too narrow, by a few tenths of an eV or, in the widest, by over 2 eV, so levels may lie further from one edge or both than is given, and one just inside the true gap may be missed. The edges' error also passes into the formation energies of charged states, and of those with a shallow or localised carrier."], "on_the_method": {"known_error": "This sort of defect wasn't checked systematically, but donors' levels deeper than 0.1 eV were 0.4 eV from measured ones on average, and anion vacancies' 0.6 eV; formation energies were 0.5 eV off for Schottky and Frenkel pairs, nearly all in halides, and a like calculation of neutral oxygen vacancies was 0.8 eV off."}}, "run_times": {"this_property": ["Our DFT code, r²SCAN single point (16 atoms, 48 k-points): 16 s on 4 vCPUs (Intel Xeon).", "Our DFT code, HSE06 single point with band energies (16 atoms, 48 k-points, bands at 2 k-points): 29 s on 16 vCPUs (AMD EPYC).", "Our DFT code, r²SCAN single point with band energies (16 atoms, 100 k-points, bands at 4 k-points): 20 s on 4 vCPUs (Intel Xeon).", "Our DFT code, r²SCAN DFPT Γ-point phonons, permittivity and Born charges with their ground state (16 atoms, 84 k-points, further k-points of its own for the field's response): 1.9 min on 16 vCPUs (Intel Xeon).", "pydefect, finite-size charge corrections, 8 runs: 2 to 3 s each on 4 vCPUs (AMD EPYC), summing to 21 s.", "Our DFT code, r²SCAN relaxation of a supercell's atoms, to compare its spins, 2 runs (81 atoms, 1 k-point): 4.5 min (6 steps) and 20 min (spin-polarised, 16 steps) on 4 vCPUs (Intel Xeon).", "Its runs, timed or not, include those on the perfect crystal, and any on an element, but not those behind its hull of competing phases."]}}